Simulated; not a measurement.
{"formula": "Zr", "space_group": "P6/mmm", "property": "relaxed structure and formation energy", "method": {"name": "r²SCAN", "program": "dft", "known_error": "On elements in our tests, it missed measured volumes by 1.5% on average."}, "notes": ["A learned potential took the relaxation's first steps, and DFT finished it. No distortion of lower symmetry was looked for, except any that an order of spins or orbitals brings, so the crystal may be unstable against one.", "The hull is built from a list of measured and predicted phases of these elements, in the same method. Most of those were relaxed by a learned potential and then loosely by DFT, which in a few left the potential's cell as it was.", "In our tests the cohesive energies of 22 transition metals missed by 0.4 eV per atom on average, and a compound carries its elements' errors in proportion.", "The states at the Fermi level are averaged over about 0.1 eV.", "A label such as Zr1 counts that element's sites, in the structure's order."], "values": {"formation_energy_eV_per_atom": 0.0, "energy_above_hull_meV_per_atom": 0, "cohesive_energy_eV_per_atom": 5.69, "band_gap_eV": 0.0, "states_at_fermi_level_per_eV_per_atom": 0.87, "unenhanced_sommerfeld_coefficient_mJ_per_K2_per_mol_of_atoms": 2.04, "density_g_per_cm3": 6.55, "volume_Å3_per_atom": 23.14, "magnetic_order": "none", "dimensions_of_bonding": 3, "is_polar": false, "nearest_neighbours_Å": {"Zr–Zr": 2.91}, "neighbours": {"Zr1": "14 Zr (2 at 3.16 and 12 at 3.31 Å)", "Zr2": "11 Zr (3 at 2.91, 2 at 3.16 and 6 at 3.31 Å)"}}, "measured": ["Measured on Zr (hex, P63/mmc): Sommerfeld coefficient 2.8 mJ/(K²·mol of atoms).", "Measured on Zr (P63/mmc): Sommerfeld coefficient 2.785 mJ/(K²·mol of atoms).", "Measured on Zr (P63/mmc): Sommerfeld coefficient 2.9 mJ/(K²·mol of atoms) (low temperature).", "Measured: band gap 0 eV (ω, a metal, no gap).", "Measured on Zr (P63/mmc): cohesive energy 6.33 eV per atom (sublimation energy).", "Measured on Zr (hexagonal, P63/mmc): cohesive energy 6.25 eV per atom.", "Measured on Zr (P63/mmc): cohesive energy 6.31 eV per atom (heat of atomization).", "Measured: density 6.59 g/cm³ (ω).", "Measured on Zr (Im-3m): volume 23.72 Å³/atom (diffraction)."], "structure": {"cell": {"a": 5.039, "c": 3.157}, "sites": [["Zr", "1a", 0, 0, 0], ["Zr", "2d", "1/3", "2/3", 0.5]], "relaxed_in": "r²SCAN", "before_relaxation": {"source": "a calculated one from the Materials Cloud three-dimensional crystals database, as copied in the data set Massive Atomic Diversity", "space_group": "P6/mmm", "cell": {"a": 4.972, "c": 3.109}, "sites": [["Zr", "1a", 0, 0, 0], ["Zr", "2d", "1/3", "2/3", 0.5]]}}, "notes_on_the_results": {"notes": ["The formation energy is relative to ω-Zr (lower in r²SCAN than its usual form).", "Another structure of this formula, a measured one (COD 9008523) in space group P6_3/mmc, lies 12 meV per atom above the crystal.", "No lower state came from starting with parallel or opposed spins."]}, "run_times": {"relaxation_and_ground_state": ["r²SCAN single point, 7 runs: from 1 s (3 atoms, 588 k-points, light settings) to 19 s (6 atoms, 294 k-points, spin-polarised, light settings) on 4 vCPUs (AMD EPYC), summing to 49 s.", "r²SCAN relaxation (3 atoms, 768 k-points, 4 steps): 6 s on 4 vCPUs (AMD EPYC).", "r²SCAN relaxation (3 atoms, 3,549 k-points, 4 steps): 5 s on 16 vCPUs (AMD EPYC).", "r²SCAN single point with band energies (3 atoms, 832 k-points, bands at 255 k-points): 8 s on 4 vCPUs (Intel Xeon).", "Together these used 5.5 vCPU-minutes."]}}